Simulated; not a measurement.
{"formula": "Y4RuPd2", "space_group": "R-3m", "property": "electric field gradients and quadrupole couplings", "method": {"name": "r²SCAN", "program": "our DFT code", "known_error": "In our tests on 74 crystals, 83 quadrupole couplings of various elements lay typically 10% from the measured ones, and within 25% four times in five, though small ones can be far off."}, "notes": ["The gradients are for atoms at rest. Vzz is the tensor's principal value of largest size. A coupling is the size of eQVzz/h, for the isotope's tabulated quadrupole moment Q (Stone, IAEA, INDC(NDS)-0833, 2021). A site's number counts its element's sites in the structure's order.", "The gradient at Pd is what is left of large parts that cancel. In our repeats of gradients over 0.3 × 10²¹ V/m² that passed our other checks, our DFT code's and VASP's sizes differed by over a quarter at 3 of 36 sites of Pd and 12 of 55 of Pt."], "caution": "Some of these results are doubtful; see the notes after them.", "structure": {"cell": {"a": 4.864, "c": 24.065}, "sites": [["Y", "6c", 0, 0, 0.1223], ["Y", "6c", 0, 0, 0.3734], ["Ru", "3a", 0, 0, 0], ["Pd", "6c", 0, 0, 0.2504]], "relaxed_in": "r²SCAN", "starting_structure": "a calculated one from the Alexandria database"}, "values": {"sites": {"Y1": {"Vzz_1e21_V_per_m2": -5.6, "asymmetry": 0.0}, "Y2": {"Vzz_1e21_V_per_m2": 5.46, "asymmetry": 0.0}, "Ru": {"Vzz_1e21_V_per_m2": 1.44, "asymmetry": 0.0, "isotope": "101Ru", "quadrupole_coupling_size_MHz": 16.0, "highest_NQR_line_MHz": 4.8}, "Pd": {"Vzz_1e21_V_per_m2": -3.2, "asymmetry": 0.0, "Vzz_axis": "along c (towards a neighbouring Y)", "isotope": "105Pd", "quadrupole_coupling_size_MHz": 51.0, "highest_NQR_line_MHz": 15.3}}}, "ground_state": {"method": "r²SCAN", "program": "our DFT code", "energy_above_hull_meV_per_atom": 62, "magnetic_order": "none"}, "notes_on_the_results": {"notes": ["By Löwdin's projections, Pd's d orbitals hold 9.28 electrons, and dxy + dx²−y² − (dxz + dyz)/2 − dz² is −0.01, with z along the axis of Vzz. These counts move charge from anions to cations, so they compare only between sites with like neighbours, and to about 0.03 electron. A positive imbalance makes Vzz more positive, but uneven p orbitals, which aren't counted, often outweigh it.", "At Y1, Y2 and Ru, a coarser mesh of k-points may change the gradient by up to a quarter, or by 0.04 × 10²¹ V/m² where it is small."]}, "run_times": {"this_property": ["Our DFT code, r²SCAN single point with electric field gradients (7 atoms, 2,916 k-points): 13 s on 16 vCPUs (AMD EPYC).", "Our DFT code, r²SCAN single point with electric field gradients (7 atoms, 1,323 k-points): 19 s on 4 vCPUs (AMD EPYC).", "Our DFT code, r²SCAN single point (7 atoms, 500 k-points): 14 s on 4 vCPUs (AMD EPYC).", "Together these used 5.7 vCPU-minutes."]}}